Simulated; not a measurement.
{"material": "amorphous Zn₆₁In₁₇Ga₁₃Mg₉ oxide", "family": "amorphous oxide semiconductors", "design": {"base": "Zn", "second": "Ga", "second_percent": 13, "third": "Mg", "third_percent": 9, "fourth": "In", "fourth_percent": 17}, "nominal_atomic_percent": {"Ga": 6.05, "In": 7.91, "Mg": 4.19, "O": 53.49, "Zn": 28.37}, "method": "One cell of this glass, which learned potentials quenched from the melt and DFT then relaxed. One cell's values scatter about the glass's. Springs kept the hot anions from pairing. So fast a quench leaves more disorder than a real glass has, and the composition may really crystallise or unmix. VASP then calculated the cells in r²SCAN+rVV10 at one k-point, without spin. A cell counts as relaxed if no force is over 0.15 eV/Å. A learned potential proposes how the ions follow a strain or a field, and directions in which it slides are pinned. That can leave one cell's modulus a fifth too high. The moduli are Voigt's averages, an upper bound. Neighbours are counted within 1.32 times the cation's usual distance to its three nearest anions, and their means are over the cations. The mean bond length averages each kind of bond's median. The formation energy is from the elements' crystals and molecules, whose runs had their own cutoff and k-meshes, with no correction. The electrons' responses are plain r²SCAN's. ε∞ is from our DFT code, by perturbation theory on a 3×3×3 mesh, with the cells as VASP had relaxed them. The ions' part of κ is VASP's, with Born charges from a finite field at one k-point. The spectrum is VASP's, of independent electrons on a 3×3×3 mesh, with the empty bands raised by HSE06's shift. Tauc's line is fitted where α is 30,000 to 200,000 per cm, and no gap is given where it ends well below the cells' lowest transitions. The index is at 633 nm, from our DFT code's ε∞, with that spectrum's dispersion.", "check_against_measurements": {"summary": "Against measurements on dense films and bulk glasses of oxides and oxynitrides, this method's mean error, and its root-mean-square error in a change, were: density 1% low and 5% (45 cases); Young's modulus 18% low and 21% (29 cases); index 1% high and 3% (34 cases); dielectric constant κ 3% low and 37% (76 cases); Tauc gap 13% low and 23% (31 cases, and 1 with no value). Over amorphous materials of all sorts, they were 1% high and 2% for 50 bond lengths, and 1% high and 13% for 53 coordination numbers. No formation energy or thermal conductivity was compared. Those cases had ε∞ from VASP's finite field at one k-point, so the index and κ with our DFT code's ε∞ haven't been compared with measurements.", "properties": {"density": {"bar": "met", "least_change_taken_as_resolved": "12%"}, "Young's modulus": {"bar": "missed, with an error in a change of 21% (23% among films), against a bar of 11% and 64% for predicting no change", "least_change_taken_as_resolved": "26%"}, "refractive index": {"bar": "missed, with an error in a change of 4.1% among films, against a bar of 3.5% and 19% for predicting no change", "least_change_taken_as_resolved": "7%"}, "dielectric constant κ": {"bar": "missed, with an error in a change of 37% (45% among films), against a bar of 15% and 90% for predicting no change", "least_change_taken_as_resolved": "57%"}, "mean bond length": {"bar": "missed, with an error in a change of 2.7% among films, against a bar of 2% and 22% for predicting no change", "least_change_taken_as_resolved": "4%"}, "mean coordination number": {"bar": "missed, with an error in a change of 13% (15% among films), against a bar of 10% and 69% for predicting no change", "least_change_taken_as_resolved": "17%"}}}, "atoms_in_the_cell": {"Ga": 6, "In": 8, "Mg": 4, "O": 53, "Zn": 28}, "density_g_per_cm3": 5.699, "youngs_modulus_gpa": 116.82, "mean_coordination": 4.565, "mean_bond_length_angstrom": 2.026, "formation_energy_ev_per_atom": -1.783, "static_dielectric_constant": 13.044, "refractive_index": 2.08, "bulk_modulus_gpa": 118.699, "shear_modulus_gpa": 43.721, "electronic_dielectric_constant": 4.104, "hse06_gap_between_levels_at_gamma_ev": 2.602, "failures": [], "structure_from_the_learned_potential": {"cubic_cell_side_angstrom": 10.642, "positions_angstrom": {"Ga": [[9.872, 8.486, 4.148], [1.209, 3.518, 5.116], [6.839, 5.642, 1.343], [1.619, 5.379, 10.226], [4.731, 3.201, 1.712], [2.206, 0.114, 9.068]], "In": [[4.225, 0.675, 3.858], [8.128, 8.212, 1.201], [7.104, 3.49, 4.204], [10.459, 8.217, 8.722], [10.479, 10.457, 1.328], [2.576, 3.544, 8.138], [6.993, 8.526, 6.669], [8.241, 0.001, 9.491]], "Mg": [[1.419, 6.403, 5.871], [6.956, 6.561, 4.467], [7.808, 10.612, 3.906], [1.188, 0.555, 4.666]], "O": [[6.702, 7.106, 2.503], [3.772, 7.433, 3.098], [5.157, 8.656, 7.798], [6.767, 9.676, 0.169], [9.03, 9.542, 2.716], [9.095, 1.41, 0.302], [8.875, 4.096, 8.253], [8.423, 5.095, 4.663], [8.67, 9.13, 7.991], [2.003, 5.935, 1.274], [7.251, 6.398, 7.058], [5.955, 2.119, 0.81], [10.482, 2.219, 5.4], [9.488, 1.236, 8.116], [0.688, 7.358, 4.249], [3.029, 5.652, 9.042], [5.179, 2.682, 3.511], [7.755, 4.253, 2.098], [4.227, 3.37, 6.786], [0.879, 3.817, 9.532], [7.586, 10.469, 5.854], [9.597, 9.177, 10.527], [9.554, 6.922, 2.12], [0.714, 1.087, 2.723], [1.757, 9.01, 8.665], [2.781, 9.918, 4.582], [2.528, 2.127, 4.831], [6.179, 4.483, 8.768], [2.941, 3.247, 1.895], [6.606, 1.22, 8.668], [6.018, 10.271, 3.13], [0.287, 4.027, 3.442], [10.402, 9.982, 5.133], [5.081, 5.003, 1.111], [10.514, 6.741, 7.165], [3.059, 7.335, 6.408], [5.599, 5.092, 4.891], [8.393, 7.834, 5.02], [3.719, 0.369, 1.815], [1.171, 4.424, 6.744], [3.752, 3.022, 9.816], [7.206, 2.896, 6.277], [7.485, 6.579, 10.553], [5.579, 7.973, 5.111], [3.995, 7.922, 10.553], [2.047, 1.423, 7.803], [1.419, 8.96, 1.639], [3.925, 10.584, 9.765], [4.797, 0.376, 5.916], [8.145, 1.84, 3.3], [2.569, 5.011, 4.563], [0.201, 6.536, 9.933], [1.19, 0.833, 10.494]], "Zn": [[4.034, 3.705, 4.826], [2.115, 8.444, 3.505], [10.513, 2.105, 9.609], [9.224, 2.763, 6.735], [4.051, 9.065, 6.047], [9.521, 5.33, 3.091], [0.497, 7.316, 1.178], [3.441, 1.501, 6.545], [8.991, 6.262, 6.126], [5.321, 9.064, 9.626], [3.1, 9.436, 0.765], [9.423, 10.525, 6.642], [4.093, 6.503, 4.923], [5.685, 0.217, 1.304], [7.626, 5.827, 8.837], [7.371, 2.966, 8.613], [6.416, 1.12, 6.647], [10.516, 5.058, 8.217], [3.29, 7.587, 8.381], [3.87, 6.654, 1.341], [7.858, 2.414, 1.376], [4.953, 1.603, 9.631], [5.402, 8.471, 3.222], [1.988, 4.697, 2.727], [5.933, 4.595, 6.809], [4.628, 4.749, 9.791], [2.167, 1.602, 1.422], [10.0, 2.278, 3.44]]}}, "structure_relaxed_by_dft": {"cubic_cell_side_angstrom": 10.622, "positions_angstrom": {"Ga": [[9.855, 8.46, 4.146], [1.209, 3.51, 5.108], [6.827, 5.63, 1.333], [1.612, 5.356, 10.226], [4.706, 3.187, 1.689], [2.198, 0.111, 9.042]], "In": [[4.21, 0.676, 3.849], [8.11, 8.206, 1.198], [7.086, 3.479, 4.191], [10.431, 8.198, 8.698], [10.458, 10.442, 1.329], [2.57, 3.548, 8.13], [6.98, 8.513, 6.644], [8.225, 10.62, 9.466]], "Mg": [[1.41, 6.388, 5.864], [6.939, 6.549, 4.447], [7.787, 10.593, 3.891], [1.19, 0.559, 4.672]], "O": [[6.687, 7.098, 2.494], [3.759, 7.417, 3.1], [5.152, 8.624, 7.783], [6.762, 9.66, 0.171], [9.013, 9.532, 2.712], [9.079, 1.4, 0.304], [8.861, 4.091, 8.238], [8.403, 5.079, 4.645], [8.639, 9.102, 7.974], [1.989, 5.942, 1.285], [7.221, 6.377, 7.03], [5.949, 2.118, 0.787], [10.467, 2.196, 5.396], [9.476, 1.228, 8.105], [0.685, 7.314, 4.236], [3.016, 5.632, 9.025], [5.167, 2.67, 3.495], [7.754, 4.244, 2.093], [4.22, 3.386, 6.779], [0.869, 3.797, 9.53], [7.591, 10.447, 5.832], [9.582, 9.163, 10.501], [9.525, 6.913, 2.108], [0.721, 1.077, 2.73], [1.743, 8.99, 8.621], [2.774, 9.899, 4.581], [2.539, 2.123, 4.822], [6.179, 4.476, 8.771], [2.914, 3.261, 1.885], [6.602, 1.209, 8.648], [6.004, 10.257, 3.125], [0.28, 4.016, 3.435], [10.415, 9.939, 5.141], [5.065, 4.999, 1.121], [10.485, 6.73, 7.145], [3.044, 7.314, 6.406], [5.593, 5.077, 4.862], [8.37, 7.809, 5.012], [3.718, 0.384, 1.807], [1.166, 4.419, 6.741], [3.742, 3.016, 9.805], [7.202, 2.9, 6.261], [7.473, 6.585, 10.526], [5.568, 7.953, 5.099], [3.986, 7.903, 10.531], [2.043, 1.434, 7.782], [1.417, 8.955, 1.644], [3.92, 10.553, 9.74], [4.804, 0.375, 5.899], [8.125, 1.834, 3.3], [2.56, 5.009, 4.567], [0.202, 6.524, 9.908], [1.184, 0.82, 10.478]], "Zn": [[4.03, 3.702, 4.814], [2.104, 8.424, 3.504], [10.491, 2.106, 9.597], [9.207, 2.759, 6.726], [4.027, 9.047, 6.043], [9.494, 5.308, 3.06], [0.493, 7.315, 1.176], [3.458, 1.5, 6.54], [8.973, 6.222, 6.111], [5.325, 9.037, 9.609], [3.095, 9.428, 0.761], [9.423, 10.507, 6.629], [4.084, 6.489, 4.924], [5.685, 0.226, 1.303], [7.609, 5.839, 8.813], [7.358, 2.961, 8.622], [6.424, 1.123, 6.625], [10.496, 5.057, 8.217], [3.283, 7.568, 8.379], [3.864, 6.641, 1.349], [7.848, 2.406, 1.37], [4.942, 1.595, 9.6], [5.385, 8.459, 3.213], [1.98, 4.714, 2.736], [5.936, 4.598, 6.799], [4.625, 4.753, 9.778], [2.155, 1.612, 1.408], [9.981, 2.266, 3.433]]}}, "run_times": ["r²SCAN response to a field in our DFT code, 4 runs (99 to 101 atoms): 27 to 29 s each on one H100."]}